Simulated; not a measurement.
{"formula": "Ag2Mo2O7", "space_group": "P-1", "property": "relaxed structure and ground state", "method": {"name": "r²SCANh", "program": "dft", "in_general": "The crystal is relaxed with density functional theory in a plane-wave PAW code, using r²SCANh, a hybrid of r²SCAN with a tenth of exact exchange, with spin. DFT starts from a learned potential's guess (PET-MAD or PET-OMat) where that lies near the starting structure, and from the starting structure too where the guess goes far. A few collinear magnetic orders are tried wherever a moment survives, and the relaxation keeps the starting symmetry unless such an order lowers it. All this is at 0 K, for perfectly ordered crystals, without zero-point energy, spin–orbit coupling, a Hubbard U or long-range dispersion forces. Here r²SCAN relaxes each crystal first and searches its magnetic orders. r²SCANh then relaxes it again on a coarser k-mesh, and its energy is corrected to the usual mesh by the change that r²SCAN shows between the two. That leaves an error of about 2 meV per atom in an insulator, and up to 20 in a metal. Where both functionals give a crystal no moments and a gap of over 0.15 eV, and r²SCAN shows that the coarser mesh displaces its structure, that is corrected in the same way."}, "structure": {"cell": {"a": 6.052, "b": 7.535, "c": 7.683, "alpha": 111.3, "beta": 92.69, "gamma": 113}, "sites": [["Ag", "2i", 0.2143, 0.2201, 0.2312], ["Ag", "2i", 0.2287, 0.7338, 0.542], ["Mo", "2i", 0.2397, 0.7281, 0.0415], ["Mo", "2i", 0.3285, 0.3253, 0.7488], ["O", "2i", 0.0751, 0.3801, 0.8942], ["O", "2i", 0.1389, 0.7499, 0.8387], ["O", "2i", 0.1669, 0.0569, 0.6689], ["O", "2i", 0.2485, 0.3907, 0.5677], ["O", "2i", 0.359, 0.6402, 0.2669], ["O", "2i", 0.3723, 0.9857, 0.2146], ["O", "2i", 0.4968, 0.3359, 0.0329]], "relaxed_in": "r²SCANh", "starting_structure": "a measured one from the Crystallography Open Database", "before_relaxation": {"space_group": "P-1", "cell": {"a": 6.095, "b": 7.501, "c": 7.681, "alpha": 110.4, "beta": 93.3, "gamma": 113.5}, "sites": [["Ag", "2i", 0.2155, 0.2216, 0.2331], ["Ag", "2i", 0.2273, 0.7375, 0.5378], ["Mo", "2i", 0.2421, 0.7284, 0.0444], ["Mo", "2i", 0.3292, 0.3298, 0.7517], ["O", "2i", 0.0767, 0.3845, 0.8954], ["O", "2i", 0.1474, 0.7607, 0.8422], ["O", "2i", 0.1593, 0.0566, 0.6684], ["O", "2i", 0.2477, 0.4015, 0.5714], ["O", "2i", 0.3591, 0.6328, 0.2653], ["O", "2i", 0.3736, 0.9849, 0.2223], ["O", "2i", 0.4912, 0.3297, 0.03]]}}, "values": {"volume_Å3_per_atom": 13.32, "density_g_per_cm3": 5.89, "formation_energy_eV_per_atom": -1.575, "band_gap_eV": 2.94, "least_direct_gap_eV": 2.97, "magnetic_order": "none"}, "measured": ["Measured at an unlisted temperature: a = 6.095 Å, b = 7.501 Å, c = 7.681 Å, α = 110.40°, β = 93.30° and γ = 113.50° (Journal of the Chemical Society. Dalton Transactions, Inorganic Chemistry, page 1316, 1976; COD 4027813). The relaxed volume is 0.2% smaller. In the measured cell, the relaxed fractional coordinates put every atom within 0.08 Å of its measured place."], "notes_on_the_results": {"notes": ["Relaxed Ag₂Mo₂O₇: space group P-1, 22 atoms in the primitive cell, 13.32 Å³ per atom, 5.89 g/cm³", "Neighbours: Ag1 has 6 O (4 at 2.28 to 2.46 and 2 at 2.80 to 2.84 Å) [1 more O at 3.22 Å]. Ag2 has 6 O at 2.26 to 2.71 Å. Mo1 has 6 O (4 at 1.73 to 1.92 and 2 at 2.20 to 2.25 Å) [MoO₆ octahedron, uneven bonds, angles 73 to 106°]. Mo2 has 6 O at 1.71 to 2.33 Å [MoO₆ octahedron, uneven bonds, angles 72 to 107°]. O1 has 3 Mo (1 at 1.92, 1 at 2.02 and 1 at 2.20 Å). O2 and O6 have 1 Mo at 1.73 Å and 2 Ag at 2.28 to 2.55 Å. O3 has 1 Mo at 1.71 Å and 2 Ag at 2.46 and 2.80 Å. O4 has 1 Mo at 1.74 Å and 3 Ag (1 at 2.39, 1 at 2.65 and 1 at 2.71 Å). O5 has 2 Mo at 1.82 and 2.25 Å and 2 Ag at 2.26 and 2.84 Å. O7 has 3 Mo (1 at 1.89, 1 at 2.25 and 1 at 2.33 Å) and 1 Ag at 2.46 Å. The shortest Mo–Mo distance is 3.24 Å, Ag–Ag 3.32 Å and Ag–Mo 3.40 Å.", "DFT ends in this structure both from the starting structure and from a learned potential's guess. Those two relaxations were in r²SCAN, from whose result r²SCANh went on.", "Formation energy: −1.575 eV per atom, from fcc Ag (space group Fm-3m), bcc Mo (space group Im-3m) and O₂ molecules.", "Magnetism: no moments.", "r²SCAN had relaxed the crystal to 13.29 Å³ per atom.", "Band gap (r²SCANh): 2.94 eV, indirect, from the zone-boundary point k = (0.5, 0, −0.5) to a point near k = (−0.4, 0.25, 0.47). The least direct gap is 2.97 eV, at the zone-boundary point k = (0.5, 0, −0.5). On this structure r²SCAN's gap is 2.15 eV, and its least direct gap is 2.18 eV. Here k is in the reciprocal axes of the conventional cell."]}, "run_times": {"this_calculation": ["The learned potential PET-MAD, first guess at the structure, which DFT may not use (22 atoms): 15 s on 4 vCPUs (AMD EPYC).", "r²SCAN single point, 5 runs (22 atoms): from 15 s (3×3×3 k-mesh) to 33 s (150 k-points) on 4 vCPUs, summing to 1.9 min.", "r²SCAN relaxation, 2 runs (22 atoms): 8 s (24 k-points, 8 steps) and 38 s (36 k-points, 10 steps) on 16 vCPUs.", "r²SCANh relaxation (22 atoms, 3×3×3 k-mesh, 8 steps): 1.9 min on 16 vCPUs (AMD EPYC).", "r²SCAN single point with band energies, 2 runs (22 atoms, 36 k-points): 28 s (bands at 156 k-points) and 31 s (bands at 30 k-points) on 4 vCPUs (Intel Xeon).", "r²SCAN single point with band energies (22 atoms, 36 k-points, bands at 53 k-points): 7 s on 16 vCPUs (AMD EPYC).", "r²SCANh single point with band energies (22 atoms, 36 k-points, bands at 2 k-points): 82 s on 16 vCPUs (Intel Xeon).", "Together these used 78 vCPU-minutes."]}}